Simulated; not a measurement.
{"formula": "Sc3Fe", "space_group": "Immm", "property": "orbital make-up of the electronic states", "method": {"name": "r²SCAN, with Löwdin's projections of the states", "program": "our DFT code", "known_error": "In our tests on 61 crystals, our DFT code and VASP agreed within 0.05 eV on a centre and 1 point on a share nine times in ten, but another choice of orbitals often changes a share by 10 to 60% of itself, and typically moves a centre by 0.1 eV, or by 0.3 for an early metal's d and 0.7 for a metal's p."}, "notes": ["Our DFT code projects the states on free atoms' orbitals, made orthogonal by Löwdin's method, and our own script averages over energy, so counts and shares are approximate.", "A shell's centre is the mean energy of the middle 80% of its filled states, over all its element's atoms, and its marks are the means around their 10% and 90% points. Its count includes its share of the bonds, so a formally empty shell has one too.", "Energies are from the Fermi level, and states are counted down to −12 eV, or −17 for Sc 3d. A shell may have gaps between its marks, so its centre is a mean and needn't be a level. Weight in a distant band can pull a mark far out, and the centre too.", "Densities of states are of both spins, and are converged to about 5%, except beside narrow peaks and in dips. Those at the Fermi level are averaged over about 0.1 eV, so beside a steep edge they take in its tail.", "The rest of the states lies in shells that aren't named, such as most elements' outer s, or in no orbital, as between the atoms. Most metals' empty p shells aren't projected on, so their neighbours' counts and shares take in part of that weight.", "The d shell of Sc is wide enough to take in part of the neighbours' states, so its weight in the filled states and at the Fermi level can be too high.", "The remaining notes are on the crystal's structure and ground state.", "r²SCAN puts the magnetic metals Cr, Fe and Co too low in energy beside many of their compounds, so one that has been made can seem unstable, most of all where that element is among its competing phases.", "r²SCAN can give a metal moments that are too large, or that the real one lacks, and can choose the wrong order."], "caution": "The crystal's structure or ground state is in some doubt; see the notes after the results.", "structure": {"cell": {"a": 3.286, "b": 5.006, "c": 9.978}, "sites": [["Sc", "2a", 0, 0, 0], ["Sc", "4j", 0.5, 0, 0.2963], ["Fe", "2c", 0.5, 0.5, 0]], "relaxed_in": "r²SCAN", "starting_structure": "a calculated one from the Alexandria database"}, "values": {"filled_shells": {"Sc 3d": {"electrons_per_atom": 1.9, "centre_eV": -1.26, "lower_mark_eV": -2.7, "upper_mark_eV": -0.3}, "Fe 3d": {"electrons_per_atom": 6.9, "centre_eV": -1.84, "lower_mark_eV": -2.8, "upper_mark_eV": -0.6}}, "states_at_the_fermi_level_per_eV_per_atom": 0.81, "mean_states_per_eV_per_atom_in_ranges_from_the_fermi_level": {"−1.5 to 0 eV": 1.21, "−0.3 to 0 eV": 0.67, "0 to 0.3 eV": 0.79, "0 to 1.5 eV": 1.17}, "shares_at_the_fermi_level_percent": {"Sc 3d": 63, "Fe 3d": 18, "the rest": 18}, "states_at_the_fermi_level_per_eV_per_atom_of_its_element": {"Sc 3d": 0.68, "Fe 3d": 0.59}}, "ground_state": {"method": "r²SCAN", "program": "our DFT code", "energy_above_hull_meV_per_atom": 123, "magnetic_order": "antiferromagnetic"}, "notes_on_the_results": {"notes": ["Within 1.5 eV of the Fermi level the density of states, per eV and atom and averaged over about 0.1 eV, is highest (2.13) at −0.75 eV. It stays above half of that from −1.38 to −0.43 eV. Within 1.5 eV of the Fermi level it is lowest (0.55) at −0.25 eV.", "The remaining notes are on the crystal's structure and ground state.", "Another structure of this formula, one built by analogy in space group Pnma, lies 27 meV per atom below the crystal.", "In its magnetic order, a distortion strains the crystal by up to 0.7% and shifts atoms by up to 0.02 Å, which is averaged out in the structure that is given."]}, "run_times": {"this_property": ["Our DFT code, r²SCAN single point with density of states (8 atoms, 11×11×11 k-mesh, 21×21×21 k-mesh for the density of states, spin-polarised): 7.6 min on 16 vCPUs (Intel Xeon)."]}}